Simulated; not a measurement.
{"formula": "K2Hg7", "space_group": "P-3m1", "property": "surface energy and work function", "of": {"face": "(0 0 0 1)", "terminations": ["Hg, with K at 1.03 Å beneath it as cut", "K, with 3 Hg at 1.06 Å beneath it as cut"]}, "method": {"name": "r²SCAN on a slab", "program": "dft", "known_error": "In our r²SCAN tests, work functions were 0.2 eV too low on average and up to 0.7 (37 faces of 16 crystals), and five elements' mean surface energies within 21% of measurement; compounds' are untested."}, "notes": ["The surface stress is rough: in our test on one face of a metal, it went from 0.8 to 1.9 N/m with the mesh and the thickness.", "The cut breaks 14.3 K–Hg (3.61 Å) and 7.1 Hg–Hg (3.03 Å) bonds per nm², for the two new faces together.", "The slab's two sides differ, so its energy and stress are their means, and any pair of numbers is in the order of the terminations.", "The slab is bare and stoichiometric. A learned potential (PET-OMat) chose its cut and starting positions, from which r²SCAN relaxed it, with its middle held. A reconstruction may have been missed, and no other thickness was tried.", "The values leave out spin–orbit coupling."], "caution": "Some of these results are doubtful; see the notes after them.", "values": {"mean_surface_energy_J_per_m2": 0.26, "work_function_eV": [3.27, 2.44], "mean_tensile_surface_stress_averaged_over_directions_N_per_m": 0.2, "outer_atoms_move_out_from_slab_middle_A": [{"Hg": 0.13}, {"K": -0.08}]}, "structure": {"cell": {"a": 6.967, "c": 6.304}, "sites": [["K", "2d", "1/3", "2/3", 0.1628], ["Hg", "1a", 0, 0, 0], ["Hg", "6i", 0.1822, 0.8178, 0.6693]], "relaxed_in": "r²SCAN", "starting_structure": "a calculated one from the Materials Project", "slab": {"atoms": 18, "thickness_A": 12.6, "surface_cell": {"a": 6.97, "b": 6.97, "gamma": 120.0}}}, "ground_state": {"method": "r²SCAN", "program": "dft", "energy_above_hull_meV_per_atom": 0, "magnetic_order": "none"}, "notes_on_the_results": {"notes": ["The atoms of so soft a crystal can stay where the learned potential left them, with forces under the limit, so the outer atoms' moves are unsure.", "Another cut of this face gives 0.25 J/m²."]}, "run_times": {"this_property": ["The learned potential PET-OMat, first guess at the structure, which DFT may not use (9 atoms): 9 s on 4 vCPUs (AMD EPYC).", "The learned potential PET-OMat, screening and relaxations of candidate slabs, 3 runs (at most 112 atoms): from 65 s (1 face) to 4.2 min (12 faces) on 16 vCPUs (AMD EPYC), summing to 6.4 min.", "r²SCAN relaxation in a fixed cell, 6 runs (cell with vacuum): from 19 s (18 atoms, 36 k-points, 4 steps) to 2.4 min (54 atoms, 18 k-points, 9 steps) on 16 vCPUs (AMD EPYC), summing to 6.5 min.", "r²SCAN single point, 11 runs: from 14 s (9 atoms, 704 k-points) to 96 s (54 atoms, 40 k-points, cell with vacuum) on 16 vCPUs (AMD EPYC), summing to 9.2 min.", "Together these used 5.9 vCPU-hours.", "These runs were for 6 cuts of its faces together."]}}